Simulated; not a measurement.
{"formula": "C6H15N3O10P2", "space_group": "P2_1", "property": "relaxed structure and formation energy", "method": {"name": "r²SCAN+rVV10", "program": "dft", "known_error": "On molecular and organic crystals with hydrogen in our tests, none with a Hubbard U, it put 14 formation energies 0.1 eV per atom below their measured enthalpies, and made volumes 5% too small, on average. Its competing phases and elements may have used any of our builds. Put on one zero, their energies agreed within 0.13 meV per atom in nine of ten, but about one magnetic run in fifty ended in another state."}, "notes": ["A learned potential took the relaxation's first steps, and DFT finished it. No distortion of lower symmetry was looked for, except any that an order of spins or orbitals brings, so the crystal may be unstable against one.", "The hull is built from a list of measured and predicted phases of these elements, in the same method. Most of those were relaxed by a learned potential and then loosely by DFT, which in a few left the potential's cell as it was.", "The formation energy leaves out zero-point energy, which matters with so much hydrogen, and in our tests those of compounds rich in N–H bonds lay 0.06 to 0.19 eV per atom below their measured enthalpies.", "The cohesive energy is relative to free atoms, and not to free molecules.", "An organic compound can lie far above the hull and still keep, since its bonds change only over high barriers.", "The groups are judged by their atoms' distances, and leave out bonds to metals.", "A label such as C1 counts that element's sites, in the structure's order.", "The formation energy is relative to graphite, H₂ molecules, black P (measured enthalpies usually start from red P or else from white P, which lies higher), O₂ molecules and N₂ molecules.", "Our list of phases has no other structure of this formula, so none was compared.", "In a crystal of molecules, the gap in r²SCAN+rVV10 was typically 35 to 45% narrower than by G₀W₀ in our tests."], "values": {"formation_energy_eV_per_atom": -0.938, "energy_above_hull_meV_per_atom": 99, "cohesive_energy_eV_per_atom": 4.58, "band_gap_eV": 5.0, "gap_is_direct": true, "least_direct_gap_eV": 5.0, "density_g_per_cm3": 1.82, "volume_Å3_per_atom": 8.92, "magnetic_order": "none", "covalent_groups_of_non_metals_per_formula_unit": {"C6H10N3O2": 1, "H2PO4": 1, "H3PO4": 1}, "dimensions_of_bonding": 0, "is_polar": true, "nearest_neighbours_Å": {"H–O": 1.0, "H–N": 1.02, "C–H": 1.08, "C–O": 1.24, "C–C": 1.36, "P–O": 1.5}, "neighbours": {"C1": "1 H at 1.08 Å, 1 C at 1.36 Å and 1 N at 1.37 Å (C–C–N 107°)", "C2": "1 H at 1.08 Å and 2 N at 1.33 Å (N–C–N 108°)", "C3": "2 C at 1.36 and 1.49 Å and 1 N at 1.38 Å", "C4": "2 H at 1.09 Å (107° apart) and 2 C at 1.49 and 1.53 Å (C–C–C 113°)", "C5": "2 O at 1.24 and 1.27 Å (126° apart) and 1 C at 1.53 Å", "C6": "1 H at 1.09 Å, 1 N at 1.49 Å and 2 C at 1.53 Å", "H1, H4, H10, H12 and H14": "1 C at 1.08 to 1.09 Å", "H2": "1 O at 1.03 Å, facing 1 O at 1.45 Å (O–H···O 170°)", "H3, H8, H9 and H11": "1 O at 1.00 to 1.03 Å, facing 1 O at 1.51 to 1.59 Å (O–H···O 168 to 176°)", "H5, H6 and H15": "1 N at 1.04 to 1.05 Å, facing 1 O at 1.65 to 1.69 Å (N–H···O 153 to 171°)", "H7": "1 N at 1.02 Å, facing 1 O at 2.03 Å (N–H···O 144°)", "H13": "1 N at 1.04 Å, facing 1 O at 1.79 Å (N–H···O 160°)", "P1 and P2": "4 O at 1.50 to 1.57 Å", "O1, O2, O7, O8 and O10": "1 H at 1.00 to 1.03 Å and 1 P at 1.55 to 1.57 Å", "O3 and O4": "1 H at 1.45 to 1.51 Å (bonded to another atom) and 1 P at 1.52 Å", "O5 and O6": "1 C at 1.24 to 1.27 Å", "O9": "1 P at 1.50 Å", "N1 and N2": "1 H at 1.04 Å and 2 C at 1.33 to 1.38 Å (C–N–C 109 to 110°)", "N3": "3 H (1 at 1.02, 1 at 1.04 and 1 at 1.05 Å) and 1 C at 1.49 Å"}, "lowest_mixture_of_other_formulas": [{"formula": "NH4H2PO4", "space_group": "Fdd2", "share_of_atoms": 0.667, "formation_energy_eV_per_atom": -1.296, "structure_is_from": "the Materials Project"}, {"formula": "NH4HCO3", "space_group": "Pccn", "share_of_atoms": 0.139, "formation_energy_eV_per_atom": -0.965, "structure_is_from": "the Materials Project"}, {"formula": "C", "share_of_atoms": 0.139}, {"formula": "C3H3O3N3", "space_group": "C2/c", "share_of_atoms": 0.056, "formation_energy_eV_per_atom": -0.711, "structure_is_from": "the Materials Project"}], "energy_above_that_mixture_meV_per_atom": 99}, "measured": ["Measured at an unlisted temperature: a = 8.810 Å, b = 8.910 Å, c = 9.150 Å and β = 111.40° (Mata et al., Acta crystallographica. Section A, Foundations of crystallography, 2006; COD 2311619). The relaxed volume is 4.0% smaller. In the measured cell, the relaxed fractional coordinates put every atom within 0.16 Å of its measured place.", "Measured: volume 9.29 Å³/atom (293 K, diffraction).", "Measured: volume 9.30 Å³/atom (294 K, diffraction).", "Measured: volume 9.14 Å³/atom (120 K, diffraction)."], "structure": {"cell": {"a": 8.729, "b": 8.878, "c": 8.844, "beta": 110.5}, "sites": [["C", "2a", 0.014, 0, 0.3774], ["C", "2a", 0.0772, 0.7283, 0.7027], ["C", "2a", 0.1452, 0.0951, 0.4254], ["C", "2a", 0.3216, 0.0669, 0.5149], ["C", "2a", 0.3937, 0.5515, 0.4961], ["C", "2a", 0.4239, 0.0659, 0.4048], ["H", "2a", 0.0063, 0.8799, 0.3894], ["H", "2a", 0.014, 0.4101, 0.9789], ["H", "2a", 0.1363, 0.6476, 0.3462], ["H", "2a", 0.1581, 0.8206, 0.7575], ["H", "2a", 0.1571, 0.3325, 0.3952], ["H", "2a", 0.2385, 0.5422, 0.7594], ["H", "2a", 0.2591, 0.9435, 0.2129], ["H", "2a", 0.2798, 0.5895, 0.088], ["H", "2a", 0.2814, 0.0539, 0.9283], ["H", "2a", 0.3354, 0.9583, 0.5763], ["H", "2a", 0.3348, 0.2677, 0.0762], ["H", "2a", 0.3705, 0.153, 0.6073], ["H", "2a", 0.383, 0.8359, 0.3576], ["H", "2a", 0.4042, 0.1687, 0.3333], ["H", "2a", 0.4555, 0.9271, 0.2281], ["P", "2a", 0.0062, 0.1644, 0.9075], ["P", "2a", 0.473, 0.4657, 0.048], ["O", "2a", 0.0145, 0.6452, 0.2751], ["O", "2a", 0.0643, 0.8218, 0.0715], ["O", "2a", 0.099, 0.5484, 0.0478], ["O", "2a", 0.1874, 0.1521, 1.0054], ["O", "2a", 0.3187, 0.6723, 0.4385], ["O", "2a", 0.3334, 0.4231, 0.4802], ["O", "2a", 0.3383, 0.9812, 0.8758], ["O", "2a", 0.4011, 0.6042, 0.1097], ["O", "2a", 0.409, 0.4544, 0.8674], ["O", "2a", 0.4407, 0.321, 0.1329], ["N", "2a", 0.0839, 0.2366, 0.3728], ["N", "2a", 0.1217, 0.5855, 0.7003], ["N", "2a", 0.3764, 0.9349, 0.2933]], "relaxed_in": "r²SCAN+rVV10", "before_relaxation": {"source": "a measured one from the Crystallography Open Database", "space_group": "P2_1", "cell": {"a": 8.81, "b": 8.91, "c": 9.15, "beta": 111.4}, "sites": [["C", "2a", 0.0114, 0, 0.3704], ["C", "2a", 0.0754, 0.7295, 0.7033], ["C", "2a", 0.1438, 0.0923, 0.4186], ["C", "2a", 0.3204, 0.0602, 0.5046], ["C", "2a", 0.3961, 0.5488, 0.5003], ["C", "2a", 0.4221, 0.0627, 0.3997], ["H", "2a", 0.0013, 0.8818, 0.3802], ["H", "2a", 0.0142, 0.41, 0.9787], ["H", "2a", 0.1418, 0.6412, 0.3396], ["H", "2a", 0.1546, 0.8221, 0.754], ["H", "2a", 0.1595, 0.3299, 0.3964], ["H", "2a", 0.2401, 0.5473, 0.7633], ["H", "2a", 0.2598, 0.9395, 0.211], ["H", "2a", 0.2759, 0.5853, 0.0858], ["H", "2a", 0.2832, 0.0541, 0.9173], ["H", "2a", 0.3327, 0.9503, 0.5602], ["H", "2a", 0.3351, 0.2666, 0.0686], ["H", "2a", 0.3705, 0.143, 0.5973], ["H", "2a", 0.388, 0.8344, 0.3486], ["H", "2a", 0.4028, 0.167, 0.3325], ["H", "2a", 0.4539, 0.9307, 0.2241], ["P", "2a", 0.0087, 0.1615, 0.9066], ["P", "2a", 0.4717, 0.4671, 0.0506], ["O", "2a", 0.0207, 0.6382, 0.2697], ["O", "2a", 0.0597, 0.8167, 0.0755], ["O", "2a", 0.0896, 0.5469, 0.0436], ["O", "2a", 0.1901, 0.1484, 0.9966], ["O", "2a", 0.3248, 0.6672, 0.4357], ["O", "2a", 0.3337, 0.4234, 0.4906], ["O", "2a", 0.3424, 0.9849, 0.8668], ["O", "2a", 0.3955, 0.6004, 0.1091], ["O", "2a", 0.4147, 0.4605, 0.8766], ["O", "2a", 0.437, 0.3221, 0.1266], ["N", "2a", 0.0858, 0.235, 0.3706], ["N", "2a", 0.1229, 0.5881, 0.7039], ["N", "2a", 0.3767, 0.9342, 0.2878]]}}, "notes_on_the_results": {"notes": ["The strongest bonds, judged by their lengths, form separate C₆H₁₀O₂N₃, H₃PO₄ and H₂PO₄ groups, and the shortest contact between those is H–O at 1.45 Å. That joins two of one kind of part, and not parts of different kinds. Between atoms other than H it is O–O at 2.48 Å.", "No moments survive from a start with parallel spins.", "The band gap is direct, at a point near k = (0.18, 0, −0.03). The valence bands are as high at Γ, to within 0.01 eV. Here k is in the reciprocal axes of the conventional cell."]}, "run_times": {"relaxation_and_ground_state": ["The learned potential PET-MAD, first guess at the structure, which DFT may not use (72 atoms): 28 s on 4 vCPUs (Intel Xeon).", "r²SCAN+rVV10 single point (72 atoms, 16 k-points, spin-polarised): 26 s on 16 vCPUs (AMD EPYC).", "r²SCAN+rVV10 relaxation, 2 runs (72 atoms): 42 s (72 k-points, 2 steps) and 54 s (16 k-points, 13 steps) on 16 vCPUs (AMD EPYC).", "r²SCAN+rVV10 single point with band energies, 3 runs (72 atoms, 16 k-points): from 28 s (bands at 20 k-points) to 53 s (bands at 69 k-points) on 16 vCPUs (AMD EPYC), summing to 2.1 min.", "Together these used 68 vCPU-minutes."]}}